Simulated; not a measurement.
{"formula": "Rh2FeIn", "space_group": "P4/mmm", "property": "plasma frequency and Fermi velocity", "method": {"name": "r²SCAN", "program": "The DFT code and BoltzTraP2 26.3.1", "known_error": "In our tests on 28 metals, its plasma frequencies missed the measured ones by 13% in the median and were mostly too high, most of all in the magnets Fe and FeSn, at 1.7 and 2.6 times the measured."}, "notes": ["BoltzTraP2 interpolated the bands from 1056 irreducible k-points. The sums over the Fermi surface are at 300 K, without spin–orbit coupling. The plasma frequency is Drude's, unscreened. All electrons are taken to have one mean free path λ, which isn't calculated. Correlations that make electrons heavier are left out.", "These are the figures of the magnetic order that is given, and can change much with that order.", "The remaining notes are on the crystal's structure and ground state.", "r²SCAN puts the magnetic metals Cr, Fe and Co too low in energy beside many of their compounds, so one that has been made can seem unstable, most of all where that element is among its competing phases.", "r²SCAN can give a metal moments that are too large, or that the real one lacks, and can choose the wrong order."], "caution": "The crystal's structure or ground state is in some doubt; see the notes after the results.", "values": {"plasma_frequency_eV": 2.88, "rms_fermi_velocity_1e5_m_per_s": 3.71, "resistivity_times_mean_free_path_1e-16_ohm_m2": 24.0, "lowest_plasma_frequency_eV": 2.71, "highest_plasma_frequency_eV": 3.21, "resistivity_times_mean_free_path_along_best_axis_1e-16_ohm_m2": 20.2, "resistivity_times_mean_free_path_along_worst_axis_1e-16_ohm_m2": 26.5}, "structure": {"cell": {"a": 4.349, "c": 3.15}, "sites": [["Rh", "2e", 0, 0.5, 0.5], ["Fe", "1a", 0, 0, 0], ["In", "1c", 0.5, 0.5, 0]], "relaxed_in": "r²SCAN", "starting_structure": "a calculated one from the Alexandria database"}, "ground_state": {"method": "r²SCAN", "program": "dft", "energy_above_hull_meV_per_atom": 50, "magnetic_order": "antiferromagnetic"}, "notes_on_the_results": {"notes": ["The plasma frequency is 2.71 eV in the ab plane and 3.21 along c, with a root mean square of 2.88. On their own k-mesh, these sums have 0.34 states per eV and atom at the Fermi level.", "The resistivity times λ is 26.5 × 10⁻¹⁶ Ω m² in the ab plane and 20.2 along c, with a harmonic mean of 24.0.", "The remaining notes are on the crystal's structure and ground state.", "Another structure of this formula, one from the Materials Project in space group Fm-3m, lies 31 meV per atom below the crystal."]}, "run_times": {"this_property": ["r²SCAN single point with band energies, 8 runs (8 atoms, 720 k-points, spin-polarised): from 19 s (bands at 168 k-points) to 38 s (bands at 320 k-points) on 16 vCPUs (Intel Xeon), summing to 4.1 min.", "BoltzTraP2, band interpolation and Boltzmann transport, 4 runs (8 atoms, 14 bands): from 12 s (168 irreducible k-points) to 14 s (1,056 irreducible k-points) on 4 vCPUs (Intel Xeon), summing to 52 s.", "Together these used 69 vCPU-minutes."]}}